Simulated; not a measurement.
{"series": "Adatoms on Co(0001) with a quarter monolayer of C", "what_changes": "the adatom", "about": "These values are gathered from the members' own records, and the series may have further members that aren't given here. A pair of members is compared in the methods that have both. The methods disagree on it if two put it in opposite orders, each by more than any stated margin, and it's otherwise too close to tell if one is within that margin. Signs are counted likewise. A percentage is null where the mean size is within the margin. Agreement between methods doesn't show that they're right.", "quantities": [{"quantity": "barrier for hopping, in the easiest direction, in eV", "methods_and_checks": ["Plane-wave PAW in the DFT code. Sites and paths were searched on a learned potential that was corrected to each member's first method, and were converged in every semilocal one, while any hybrid's values are single points. A barrier for hopping is the highest saddle on the lowest route that was found from the adatom's lowest site to a copy of it, less that site's energy. On flat faces, mostly of metals, r²SCAN+rVV10's barriers have a median error of 26% against 87 measurements, which misses our mark of 20%. No strained, capped, alloyed or partly covered metal was among them."], "members": [{"member": "Co", "RPBE": 0.868, "r²SCAN+rVV10": 0.914}, {"member": "Cu", "RPBE": 0.464, "r²SCAN+rVV10": 0.685}], "agreement": {"margin": 0.02, "r²SCAN+rVV10 against RPBE": {"on_each_member's_sign": {"agree": 2, "disagree": 0}, "on_each_pair's_order": {"agree": 1, "disagree": 0}, "mean_difference": 0.134, "mean_absolute_difference_as_percent_of_the_mean_size": 20.0, "mean_absolute_difference_in_changes_between_members_as_percent_of_their_mean_size": 43.3}}}, {"quantity": "adsorption energy, in eV", "methods_and_checks": ["Plane-wave PAW in the DFT code. Sites and paths were searched on a learned potential that was corrected to each member's first method, and were converged in every semilocal one, while any hybrid's values are single points. An adsorption energy is from the clean slab and the free atom, and is negative where the atom binds. Against 26 measured adsorption energies of metal atoms, nearly all on metals, r²SCAN+rVV10's median error is 26% (0.53 eV; always guessing the measured median gives 15%), and it binds too strongly in 21. That misses our mark of 10%."], "members": [{"member": "Co", "RPBE": -4.135, "r²SCAN+rVV10": -4.845}, {"member": "Cu", "RPBE": -2.799, "r²SCAN+rVV10": -4.137}, {"member": "Mo", "note": "Its own record lists a doubt, and the adatom is only metastable on the surface. A rearranged structure has an adsorption energy of -6.57 eV in RPBE.", "RPBE": -5.285, "r²SCAN+rVV10": -6.101}, {"member": "Ru", "note": "Its own record lists a doubt, and the adatom is only metastable on the surface. A rearranged structure has an adsorption energy of -6.49 eV in RPBE.", "RPBE": -5.691, "r²SCAN+rVV10": -6.705}], "agreement": {"margin": 0.02, "r²SCAN+rVV10 against RPBE": {"on_each_member's_sign": {"agree": 4, "disagree": 0}, "on_each_pair's_order": {"agree": 6, "disagree": 0}, "mean_difference": -0.969, "mean_absolute_difference_as_percent_of_the_mean_size": 21.7, "mean_absolute_difference_in_changes_between_members_as_percent_of_their_mean_size": 21.2}}}]}